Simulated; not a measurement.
{"series": "interstitial H in a stack of amorphous Al₂O₃ on SnO(001), by its depth at interface 1, SnO(001) under amorphous Al₂O₃", "what_changes": "its depth, and with it the local bonds and strain, and the potential of any built-in field, which in a glass is an accident of this small cell", "about": "These values are gathered from the members' own records, and the series may have further members that aren't given here. A pair of members is compared in the methods that have both. The methods disagree on it if two put it in opposite orders, each by more than any stated margin, and it's otherwise too close to tell if one is within that margin. Signs are counted likewise. A percentage is null where the mean size is within the margin. Agreement between methods doesn't show that they're right.", "quantities": [{"quantity": "the formation energy of charge 0, in eV, with atoms exchanged with their elements", "methods_and_checks": ["Plane-wave PAW DFT, with waves that fade out about a cutoff of 510 eV and end at 561, the one k-point (¼, ¼, ¼) and 0.01 eV of Gaussian smearing. The meta-GGA r²SCAN and the screened hybrid HSE06 each relaxed all the atoms, at a fixed lattice. In this stack r²SCAN has rVV10 and HSE06 has D3(BJ), and the others have no dispersion. Each cell is a periodic stack of 200 to 350 atoms or so, and a charge's images are corrected for in a model of layered dielectrics. Each charge has the lowest form that a search found near that site with the charge kept at the defect. Where a level lies outside the stack's gap, one of its charges is only metastable, and may lie several eV over a form that gives its carrier to the bands. A layer's band edges are calculated apart, in the same functional on a k-mesh, and lined up by the potential at its inner atoms. They are the bulk material's, and lack a thin layer's confinement, though a monolayer's are those of the lone sheet. A crystal's have r²SCAN's shift from spin–orbit coupling, which nothing else has, and a glass's lie in the tails of its bands. Against 10 measured levels of dangling bonds at Si and SiC under SiO₂, HSE06 was 0.58 eV off on average (28% of the gap). That failed our check, as it did no better between like cases than predicting no change. On Si its +1/0 levels were on average 0.31 eV too low (28%), and its 0/−1 levels 0.13 eV too high (12%). On SiC those of a C adatom over a second-layer C, which may not be the measured centre, were 2.01 eV too high (62%). Against 46 measured levels of main-group defects in bulk crystals, placed in the middle of such stacks' channels, HSE06 gave a value for 43, and was 0.13 eV off on average (7% of the gap). That missed our marks, but beat predicting no change between like cases. Against 24 measured levels of transition metals placed likewise, HSE06 was 0.18 eV off on average (13% of the gap). That passed our check. Against 9 measured levels in insulators, which are less surely assigned, HSE06 gave a value for 7, and was 0.54 eV off on average (8% of the insulator's calculated gap), mostly too low. That missed our marks, but beat predicting no change between like cases. Against 36 measured valence offsets at insulators, HSE06 was 0.73 eV off on average (36% of their size), mostly too low. That missed our marks, but beat predicting no change between like cases. HSE06's isotropic hyperfine couplings were a median of 22% from 9 measured ones. That missed our marks, but beat predicting no change between like cases."], "members": [{"member": "5.3 Å into the SnO from interface 2, SnO(001) over amorphous Al₂O₃ (started beside O58)", "note": "In charge +1 the atoms ended in different forms in HSE06 and r²SCAN, so part of their difference is one of structure.", "HSE06": 1.55, "HISS": 1.77, "r²SCAN": 1.47}, {"member": "0.2 Å into the SnO from interface 1, SnO(001) under amorphous Al₂O₃ (started beside O216)", "HSE06": 1.57, "HISS": 1.69, "r²SCAN": 1.51}, {"member": "0.0 Å into the SnO from interface 1, SnO(001) under amorphous Al₂O₃ (started beside O89)", "note": "In HSE06 these atoms have left their sites in the clean stack, by up to 1.8 Å: in charge +1 and 0, O89. The energies and levels of such a charge include that rearrangement. In HSE06's charge 0 the H is no atom or hydride, but still a proton on an anion, and each electron beyond charge +1 lies on the stack's own atoms beside it.", "HSE06": 0.94, "HISS": 1.16, "r²SCAN": 1.0}, {"member": "0.0 Å into the SnO from interface 1, SnO(001) under amorphous Al₂O₃ (started beside O174)", "note": "In HSE06 these atoms have left their sites in the clean stack, by up to 1.8 Å: in charge 0, O89. The energies and levels of such a charge include that rearrangement. In HSE06's charge 0 the H is no atom or hydride, but still a proton on an anion, and each electron beyond charge +1 lies on the stack's own atoms beside it.", "HSE06": 0.94, "HISS": 1.16, "r²SCAN": 1.0}, {"member": "4.9 Å into the amorphous Al₂O₃ from interface 2, SnO(001) over amorphous Al₂O₃ (started beside O198)", "note": "Its own record counts from the other face of SnO, whose edge differs by +0.37 eV in HSE06.", "HSE06": 2.25, "HISS": 2.37, "r²SCAN": 2.14}], "agreement": {"margin": 0.05, "all methods": {"on_each_member's_sign": {"agree": 5, "disagree": 0}, "on_each_pair's_order": {"agree": 8, "disagree": 0, "too_close_to_tell": 2}}, "HISS against HSE06": {"on_each_member's_sign": {"agree": 5, "disagree": 0}, "on_each_pair's_order": {"agree": 8, "disagree": 0, "too_close_to_tell": 2}, "mean_absolute_difference_as_percent_of_the_mean_size": 12.4, "mean_absolute_difference_in_changes_between_members_as_percent_of_their_mean_size": 9.2}, "r²SCAN against HSE06": {"on_each_member's_sign": {"agree": 5, "disagree": 0}, "on_each_pair's_order": {"agree": 8, "disagree": 0, "too_close_to_tell": 2}, "mean_difference": -0.026, "mean_absolute_difference_as_percent_of_the_mean_size": 5.1, "mean_absolute_difference_in_changes_between_members_as_percent_of_their_mean_size": 14.8}}}, {"quantity": "the level 0/−1, in eV over the valence edge of SnO", "methods_and_checks": ["Plane-wave PAW DFT, with waves that fade out about a cutoff of 510 eV and end at 561, the one k-point (¼, ¼, ¼) and 0.01 eV of Gaussian smearing. The meta-GGA r²SCAN and the screened hybrid HSE06 each relaxed all the atoms, at a fixed lattice. In this stack r²SCAN has rVV10 and HSE06 has D3(BJ), and the others have no dispersion. Each cell is a periodic stack of 200 to 350 atoms or so, and a charge's images are corrected for in a model of layered dielectrics. Each charge has the lowest form that a search found near that site with the charge kept at the defect. Where a level lies outside the stack's gap, one of its charges is only metastable, and may lie several eV over a form that gives its carrier to the bands. A layer's band edges are calculated apart, in the same functional on a k-mesh, and lined up by the potential at its inner atoms. They are the bulk material's, and lack a thin layer's confinement, though a monolayer's are those of the lone sheet. A crystal's have r²SCAN's shift from spin–orbit coupling, which nothing else has, and a glass's lie in the tails of its bands. Against 10 measured levels of dangling bonds at Si and SiC under SiO₂, HSE06 was 0.58 eV off on average (28% of the gap). That failed our check, as it did no better between like cases than predicting no change. On Si its +1/0 levels were on average 0.31 eV too low (28%), and its 0/−1 levels 0.13 eV too high (12%). On SiC those of a C adatom over a second-layer C, which may not be the measured centre, were 2.01 eV too high (62%). Against 46 measured levels of main-group defects in bulk crystals, placed in the middle of such stacks' channels, HSE06 gave a value for 43, and was 0.13 eV off on average (7% of the gap). That missed our marks, but beat predicting no change between like cases. Against 24 measured levels of transition metals placed likewise, HSE06 was 0.18 eV off on average (13% of the gap). That passed our check. Against 9 measured levels in insulators, which are less surely assigned, HSE06 gave a value for 7, and was 0.54 eV off on average (8% of the insulator's calculated gap), mostly too low. That missed our marks, but beat predicting no change between like cases. Against 36 measured valence offsets at insulators, HSE06 was 0.73 eV off on average (36% of their size), mostly too low. That missed our marks, but beat predicting no change between like cases. HSE06's isotropic hyperfine couplings were a median of 22% from 9 measured ones. That missed our marks, but beat predicting no change between like cases."], "members": [{"member": "in charge 0, 5.3 Å into the SnO from interface 2, SnO(001) over amorphous Al₂O₃; in charge −1, 5.5 Å into the SnO from interface 2, SnO(001) over amorphous Al₂O₃ (started beside O58)", "note": "In HSE06 these two charges are never the lowest together. In charge +1 the atoms ended in different forms in HSE06 and r²SCAN, so part of their difference is one of structure.", "HSE06": 0.23, "HISS": 0.17, "TASK": -0.03}, {"member": "in charge 0, 0.2 Å into the SnO from interface 1, SnO(001) under amorphous Al₂O₃; in charge −1, 0.6 Å into the SnO from interface 1, SnO(001) under amorphous Al₂O₃ (started beside O216)", "note": "In HSE06 these two charges are never the lowest together. ", "HISS": -0.52, "TASK": -0.74, "r²SCAN": -0.54}, {"member": "in charge 0, 0.0 Å into the SnO from interface 1, SnO(001) under amorphous Al₂O₃; in charge −1, 0.7 Å into the SnO from interface 1, SnO(001) under amorphous Al₂O₃ (started beside O174)", "note": "In HSE06 these two charges are never the lowest together. In HSE06 these atoms have left their sites in the clean stack, by up to 1.8 Å: in charge 0, O89. The energies and levels of such a charge include that rearrangement. In HSE06's charge 0 the H is no atom or hydride, but still a proton on an anion, and each electron beyond charge +1 lies on the stack's own atoms beside it.", "HSE06": 0.22, "HISS": 0.02, "TASK": -0.01, "r²SCAN": 0.0}, {"member": "in charge 0, 0.0 Å into the SnO from interface 1, SnO(001) under amorphous Al₂O₃; in charge −1, 0.6 Å into the SnO from interface 1, SnO(001) under amorphous Al₂O₃ (started beside O89)", "note": "In HSE06 these two charges are never the lowest together. In HSE06 these atoms have left their sites in the clean stack, by up to 1.8 Å: in charge +1 and 0, O89. The energies and levels of such a charge include that rearrangement. In HSE06's charge 0 the H is no atom or hydride, but still a proton on an anion, and each electron beyond charge +1 lies on the stack's own atoms beside it.", "HSE06": 0.33, "HISS": 0.16, "TASK": 0.17, "r²SCAN": 0.08}, {"member": "in charge 0, 4.9 Å into the amorphous Al₂O₃ from interface 2, SnO(001) over amorphous Al₂O₃; in charge −1, 5.9 Å into the amorphous Al₂O₃ from interface 2, SnO(001) over amorphous Al₂O₃ (started beside O198)", "note": "In HSE06 these two charges are never the lowest together. Its own record counts from the other face of SnO, whose edge differs by +0.37 eV in HSE06.", "HSE06": -0.67, "HISS": -0.53, "TASK": -1.19, "r²SCAN": -0.72}]}, {"quantity": "the formation energy of charge −1, in eV, with atoms exchanged with their elements and the Fermi level at the valence edge of SnO", "methods_and_checks": ["Plane-wave PAW DFT, with waves that fade out about a cutoff of 510 eV and end at 561, the one k-point (¼, ¼, ¼) and 0.01 eV of Gaussian smearing. The meta-GGA r²SCAN and the screened hybrid HSE06 each relaxed all the atoms, at a fixed lattice. In this stack r²SCAN has rVV10 and HSE06 has D3(BJ), and the others have no dispersion. Each cell is a periodic stack of 200 to 350 atoms or so, and a charge's images are corrected for in a model of layered dielectrics. Each charge has the lowest form that a search found near that site with the charge kept at the defect. Where a level lies outside the stack's gap, one of its charges is only metastable, and may lie several eV over a form that gives its carrier to the bands. A layer's band edges are calculated apart, in the same functional on a k-mesh, and lined up by the potential at its inner atoms. They are the bulk material's, and lack a thin layer's confinement, though a monolayer's are those of the lone sheet. A crystal's have r²SCAN's shift from spin–orbit coupling, which nothing else has, and a glass's lie in the tails of its bands. Against 10 measured levels of dangling bonds at Si and SiC under SiO₂, HSE06 was 0.58 eV off on average (28% of the gap). That failed our check, as it did no better between like cases than predicting no change. On Si its +1/0 levels were on average 0.31 eV too low (28%), and its 0/−1 levels 0.13 eV too high (12%). On SiC those of a C adatom over a second-layer C, which may not be the measured centre, were 2.01 eV too high (62%). Against 46 measured levels of main-group defects in bulk crystals, placed in the middle of such stacks' channels, HSE06 gave a value for 43, and was 0.13 eV off on average (7% of the gap). That missed our marks, but beat predicting no change between like cases. Against 24 measured levels of transition metals placed likewise, HSE06 was 0.18 eV off on average (13% of the gap). That passed our check. Against 9 measured levels in insulators, which are less surely assigned, HSE06 gave a value for 7, and was 0.54 eV off on average (8% of the insulator's calculated gap), mostly too low. That missed our marks, but beat predicting no change between like cases. Against 36 measured valence offsets at insulators, HSE06 was 0.73 eV off on average (36% of their size), mostly too low. That missed our marks, but beat predicting no change between like cases. HSE06's isotropic hyperfine couplings were a median of 22% from 9 measured ones. That missed our marks, but beat predicting no change between like cases."], "members": [{"member": "5.5 Å into the SnO from interface 2, SnO(001) over amorphous Al₂O₃ (started beside O58)", "note": "In charge +1 the atoms ended in different forms in HSE06 and r²SCAN, so part of their difference is one of structure.", "HSE06": 1.78, "HISS": 1.94, "r²SCAN": 1.59}, {"member": "0.7 Å into the SnO from interface 1, SnO(001) under amorphous Al₂O₃ (started beside O174)", "note": "In HSE06 these atoms have left their sites in the clean stack, by up to 1.8 Å: in charge 0, O89. The energies and levels of such a charge include that rearrangement. In HSE06's charge 0 the H is no atom or hydride, but still a proton on an anion, and each electron beyond charge +1 lies on the stack's own atoms beside it.", "HSE06": 1.16, "HISS": 1.18, "r²SCAN": 1.0}, {"member": "0.6 Å into the SnO from interface 1, SnO(001) under amorphous Al₂O₃ (started beside O89)", "note": "In HSE06 these atoms have left their sites in the clean stack, by up to 1.8 Å: in charge +1 and 0, O89. The energies and levels of such a charge include that rearrangement. In HSE06's charge 0 the H is no atom or hydride, but still a proton on an anion, and each electron beyond charge +1 lies on the stack's own atoms beside it.", "HSE06": 1.27, "HISS": 1.32, "r²SCAN": 1.08}, {"member": "0.6 Å into the SnO from interface 1, SnO(001) under amorphous Al₂O₃ (started beside O216)", "HSE06": 1.13, "HISS": 1.16, "r²SCAN": 0.97}, {"member": "0.3 Å into the amorphous Al₂O₃ from interface 1, SnO(001) under amorphous Al₂O₃ (started beside O179)", "HSE06": 1.28, "HISS": 1.51, "r²SCAN": 1.01}, {"member": "5.9 Å into the amorphous Al₂O₃ from interface 2, SnO(001) over amorphous Al₂O₃ (started beside O198)", "note": "Its own record counts from the other face of SnO, whose edge differs by +0.37 eV in HSE06.", "HSE06": 1.58, "HISS": 1.84, "r²SCAN": 1.42}], "agreement": {"margin": 0.05, "all methods": {"on_each_member's_sign": {"agree": 6, "disagree": 0}, "on_each_pair's_order": {"agree": 11, "disagree": 1, "too_close_to_tell": 3}}, "HISS against HSE06": {"on_each_member's_sign": {"agree": 6, "disagree": 0}, "on_each_pair's_order": {"agree": 13, "disagree": 0, "too_close_to_tell": 2}, "mean_difference": 0.125, "mean_absolute_difference_as_percent_of_the_mean_size": 9.1, "mean_absolute_difference_in_changes_between_members_as_percent_of_their_mean_size": 42.3}, "r²SCAN against HSE06": {"on_each_member's_sign": {"agree": 6, "disagree": 0}, "on_each_pair's_order": {"agree": 11, "disagree": 0, "too_close_to_tell": 4}, "mean_difference": -0.188, "mean_absolute_difference_as_percent_of_the_mean_size": 13.8, "mean_absolute_difference_in_changes_between_members_as_percent_of_their_mean_size": 14.8}}}, {"quantity": "the level +1/0, in eV over the valence edge of SnO", "methods_and_checks": ["Plane-wave PAW DFT, with waves that fade out about a cutoff of 510 eV and end at 561, the one k-point (¼, ¼, ¼) and 0.01 eV of Gaussian smearing. The meta-GGA r²SCAN and the screened hybrid HSE06 each relaxed all the atoms, at a fixed lattice. In this stack r²SCAN has rVV10 and HSE06 has D3(BJ), and the others have no dispersion. Each cell is a periodic stack of 200 to 350 atoms or so, and a charge's images are corrected for in a model of layered dielectrics. Each charge has the lowest form that a search found near that site with the charge kept at the defect. Where a level lies outside the stack's gap, one of its charges is only metastable, and may lie several eV over a form that gives its carrier to the bands. A layer's band edges are calculated apart, in the same functional on a k-mesh, and lined up by the potential at its inner atoms. They are the bulk material's, and lack a thin layer's confinement, though a monolayer's are those of the lone sheet. A crystal's have r²SCAN's shift from spin–orbit coupling, which nothing else has, and a glass's lie in the tails of its bands. Against 10 measured levels of dangling bonds at Si and SiC under SiO₂, HSE06 was 0.58 eV off on average (28% of the gap). That failed our check, as it did no better between like cases than predicting no change. On Si its +1/0 levels were on average 0.31 eV too low (28%), and its 0/−1 levels 0.13 eV too high (12%). On SiC those of a C adatom over a second-layer C, which may not be the measured centre, were 2.01 eV too high (62%). Against 46 measured levels of main-group defects in bulk crystals, placed in the middle of such stacks' channels, HSE06 gave a value for 43, and was 0.13 eV off on average (7% of the gap). That missed our marks, but beat predicting no change between like cases. Against 24 measured levels of transition metals placed likewise, HSE06 was 0.18 eV off on average (13% of the gap). That passed our check. Against 9 measured levels in insulators, which are less surely assigned, HSE06 gave a value for 7, and was 0.54 eV off on average (8% of the insulator's calculated gap), mostly too low. That missed our marks, but beat predicting no change between like cases. Against 36 measured valence offsets at insulators, HSE06 was 0.73 eV off on average (36% of their size), mostly too low. That missed our marks, but beat predicting no change between like cases. HSE06's isotropic hyperfine couplings were a median of 22% from 9 measured ones. That missed our marks, but beat predicting no change between like cases."], "members": [{"member": "in charge +1, 6.2 Å into the SnO from interface 2, SnO(001) over amorphous Al₂O₃; in charge 0, 5.3 Å into the SnO from interface 2, SnO(001) over amorphous Al₂O₃ (started beside O58)", "note": "In HSE06 these two charges are never the lowest together. In charge +1 the atoms ended in different forms in HSE06 and r²SCAN, so part of their difference is one of structure.", "HSE06": 0.83, "HISS": 0.95, "TASK": 0.77, "r²SCAN": 0.42}, {"member": "in charge +1, 0.1 Å into the amorphous Al₂O₃ from interface 1, SnO(001) under amorphous Al₂O₃; in charge 0, 0.0 Å into the SnO from interface 1, SnO(001) under amorphous Al₂O₃ (started beside O89)", "note": "In HSE06 these two charges are never the lowest together. In HSE06 these atoms have left their sites in the clean stack, by up to 1.8 Å: in charge +1 and 0, O89. The energies and levels of such a charge include that rearrangement. In HSE06's charge 0 the H is no atom or hydride, but still a proton on an anion, and each electron beyond charge +1 lies on the stack's own atoms beside it.", "HSE06": 0.61, "HISS": 0.69, "TASK": 0.61, "r²SCAN": 0.37}, {"member": "in charge +1, 0.5 Å into the amorphous Al₂O₃ from interface 1, SnO(001) under amorphous Al₂O₃; in charge 0, 0.2 Å into the SnO from interface 1, SnO(001) under amorphous Al₂O₃ (started beside O216)", "note": "In HSE06 these two charges are never the lowest together. "}, {"member": "in charge +1, 2.0 Å into the amorphous Al₂O₃ from interface 1, SnO(001) under amorphous Al₂O₃; in charge 0, 0.0 Å into the SnO from interface 1, SnO(001) under amorphous Al₂O₃ (started beside O174)", "note": "In HSE06 these two charges are never the lowest together. In HSE06 these atoms have left their sites in the clean stack, by up to 1.8 Å: in charge 0, O89. The energies and levels of such a charge include that rearrangement. In HSE06's charge 0 the H is no atom or hydride, but still a proton on an anion, and each electron beyond charge +1 lies on the stack's own atoms beside it.", "HSE06": 2.28, "HISS": 2.58, "TASK": 1.73, "r²SCAN": 2.08}, {"member": "in charge +1, 5.0 Å into the amorphous Al₂O₃ from interface 2, SnO(001) over amorphous Al₂O₃; in charge 0, 4.9 Å into the amorphous Al₂O₃ from interface 2, SnO(001) over amorphous Al₂O₃ (started beside O198)", "note": "In HSE06 these two charges are never the lowest together. Its own record counts from the other face of SnO, whose edge differs by +0.37 eV in HSE06.", "HSE06": 2.08, "HISS": 2.24, "TASK": 1.81, "r²SCAN": 1.69}]}, {"quantity": "the level +1/−1, in eV over the valence edge of SnO", "methods_and_checks": ["Plane-wave PAW DFT, with waves that fade out about a cutoff of 510 eV and end at 561, the one k-point (¼, ¼, ¼) and 0.01 eV of Gaussian smearing. The meta-GGA r²SCAN and the screened hybrid HSE06 each relaxed all the atoms, at a fixed lattice. In this stack r²SCAN has rVV10 and HSE06 has D3(BJ), and the others have no dispersion. Each cell is a periodic stack of 200 to 350 atoms or so, and a charge's images are corrected for in a model of layered dielectrics. Each charge has the lowest form that a search found near that site with the charge kept at the defect. Where a level lies outside the stack's gap, one of its charges is only metastable, and may lie several eV over a form that gives its carrier to the bands. A layer's band edges are calculated apart, in the same functional on a k-mesh, and lined up by the potential at its inner atoms. They are the bulk material's, and lack a thin layer's confinement, though a monolayer's are those of the lone sheet. A crystal's have r²SCAN's shift from spin–orbit coupling, which nothing else has, and a glass's lie in the tails of its bands. Against 10 measured levels of dangling bonds at Si and SiC under SiO₂, HSE06 was 0.58 eV off on average (28% of the gap). That failed our check, as it did no better between like cases than predicting no change. On Si its +1/0 levels were on average 0.31 eV too low (28%), and its 0/−1 levels 0.13 eV too high (12%). On SiC those of a C adatom over a second-layer C, which may not be the measured centre, were 2.01 eV too high (62%). Against 46 measured levels of main-group defects in bulk crystals, placed in the middle of such stacks' channels, HSE06 gave a value for 43, and was 0.13 eV off on average (7% of the gap). That missed our marks, but beat predicting no change between like cases. Against 24 measured levels of transition metals placed likewise, HSE06 was 0.18 eV off on average (13% of the gap). That passed our check. Against 9 measured levels in insulators, which are less surely assigned, HSE06 gave a value for 7, and was 0.54 eV off on average (8% of the insulator's calculated gap), mostly too low. That missed our marks, but beat predicting no change between like cases. Against 36 measured valence offsets at insulators, HSE06 was 0.73 eV off on average (36% of their size), mostly too low. That missed our marks, but beat predicting no change between like cases. HSE06's isotropic hyperfine couplings were a median of 22% from 9 measured ones. That missed our marks, but beat predicting no change between like cases."], "members": [{"member": "in charge +1, 6.2 Å into the SnO from interface 2, SnO(001) over amorphous Al₂O₃; in charge −1, 5.5 Å into the SnO from interface 2, SnO(001) over amorphous Al₂O₃ (started beside O58)", "note": "In charge +1 the atoms ended in different forms in HSE06 and r²SCAN, so part of their difference is one of structure.", "HSE06": 0.53, "HISS": 0.56, "TASK": 0.37, "r²SCAN": 0.27}, {"member": "in charge +1, 0.1 Å into the amorphous Al₂O₃ from interface 1, SnO(001) under amorphous Al₂O₃; in charge −1, 0.6 Å into the SnO from interface 1, SnO(001) under amorphous Al₂O₃ (started beside O89)", "note": "In HSE06 these atoms have left their sites in the clean stack, by up to 1.8 Å: in charge +1 and 0, O89. The energies and levels of such a charge include that rearrangement. In HSE06's charge 0 the H is no atom or hydride, but still a proton on an anion, and each electron beyond charge +1 lies on the stack's own atoms beside it.", "HISS": 0.42, "TASK": 0.39, "r²SCAN": 0.22}, {"member": "in charge +1, 0.5 Å into the amorphous Al₂O₃ from interface 1, SnO(001) under amorphous Al₂O₃; in charge −1, 0.6 Å into the SnO from interface 1, SnO(001) under amorphous Al₂O₃ (started beside O216)", "HISS": 0.7}, {"member": "in charge +1, 0.4 Å into the amorphous Al₂O₃ from interface 1, SnO(001) under amorphous Al₂O₃; in charge −1, 0.3 Å into the amorphous Al₂O₃ from interface 1, SnO(001) under amorphous Al₂O₃ (started beside O179)", "HSE06": 0.72, "HISS": 0.87, "TASK": 0.27, "r²SCAN": 0.45}, {"member": "in charge +1, 2.0 Å into the amorphous Al₂O₃ from interface 1, SnO(001) under amorphous Al₂O₃; in charge −1, 0.7 Å into the SnO from interface 1, SnO(001) under amorphous Al₂O₃ (started beside O174)", "note": "In HSE06 these atoms have left their sites in the clean stack, by up to 1.8 Å: in charge 0, O89. The energies and levels of such a charge include that rearrangement. In HSE06's charge 0 the H is no atom or hydride, but still a proton on an anion, and each electron beyond charge +1 lies on the stack's own atoms beside it.", "HSE06": 1.25, "TASK": 0.86, "r²SCAN": 1.04}, {"member": "in charge +1, 5.0 Å into the amorphous Al₂O₃ from interface 2, SnO(001) over amorphous Al₂O₃; in charge −1, 5.9 Å into the amorphous Al₂O₃ from interface 2, SnO(001) over amorphous Al₂O₃ (started beside O198)", "note": "Its own record counts from the other face of SnO, whose edge differs by +0.37 eV in HSE06.", "HSE06": 0.71, "HISS": 0.86, "TASK": 0.31, "r²SCAN": 0.48}]}, {"quantity": "the formation energy of charge +1, in eV, with atoms exchanged with their elements and the Fermi level at the valence edge of SnO", "methods_and_checks": ["Plane-wave PAW DFT, with waves that fade out about a cutoff of 510 eV and end at 561, the one k-point (¼, ¼, ¼) and 0.01 eV of Gaussian smearing. The meta-GGA r²SCAN and the screened hybrid HSE06 each relaxed all the atoms, at a fixed lattice. In this stack r²SCAN has rVV10 and HSE06 has D3(BJ), and the others have no dispersion. Each cell is a periodic stack of 200 to 350 atoms or so, and a charge's images are corrected for in a model of layered dielectrics. Each charge has the lowest form that a search found near that site with the charge kept at the defect. Where a level lies outside the stack's gap, one of its charges is only metastable, and may lie several eV over a form that gives its carrier to the bands. A layer's band edges are calculated apart, in the same functional on a k-mesh, and lined up by the potential at its inner atoms. They are the bulk material's, and lack a thin layer's confinement, though a monolayer's are those of the lone sheet. A crystal's have r²SCAN's shift from spin–orbit coupling, which nothing else has, and a glass's lie in the tails of its bands. Against 10 measured levels of dangling bonds at Si and SiC under SiO₂, HSE06 was 0.58 eV off on average (28% of the gap). That failed our check, as it did no better between like cases than predicting no change. On Si its +1/0 levels were on average 0.31 eV too low (28%), and its 0/−1 levels 0.13 eV too high (12%). On SiC those of a C adatom over a second-layer C, which may not be the measured centre, were 2.01 eV too high (62%). Against 46 measured levels of main-group defects in bulk crystals, placed in the middle of such stacks' channels, HSE06 gave a value for 43, and was 0.13 eV off on average (7% of the gap). That missed our marks, but beat predicting no change between like cases. Against 24 measured levels of transition metals placed likewise, HSE06 was 0.18 eV off on average (13% of the gap). That passed our check. Against 9 measured levels in insulators, which are less surely assigned, HSE06 gave a value for 7, and was 0.54 eV off on average (8% of the insulator's calculated gap), mostly too low. That missed our marks, but beat predicting no change between like cases. Against 36 measured valence offsets at insulators, HSE06 was 0.73 eV off on average (36% of their size), mostly too low. That missed our marks, but beat predicting no change between like cases. HSE06's isotropic hyperfine couplings were a median of 22% from 9 measured ones. That missed our marks, but beat predicting no change between like cases."], "members": [{"member": "6.2 Å into the SnO from interface 2, SnO(001) over amorphous Al₂O₃ (started beside O58)", "note": "In charge +1 the atoms ended in different forms in HSE06 and r²SCAN, so part of their difference is one of structure.", "HSE06": 0.72, "HISS": 0.82, "r²SCAN": 1.05}, {"member": "0.1 Å into the amorphous Al₂O₃ from interface 1, SnO(001) under amorphous Al₂O₃ (started beside O89)", "note": "In HSE06 these atoms have left their sites in the clean stack, by up to 1.8 Å: in charge +1 and 0, O89. The energies and levels of such a charge include that rearrangement. In HSE06's charge 0 the H is no atom or hydride, but still a proton on an anion, and each electron beyond charge +1 lies on the stack's own atoms beside it."}, {"member": "0.4 Å into the amorphous Al₂O₃ from interface 1, SnO(001) under amorphous Al₂O₃ (started beside O179)", "HSE06": -0.15, "HISS": -0.23, "r²SCAN": 0.11}, {"member": "0.5 Å into the amorphous Al₂O₃ from interface 1, SnO(001) under amorphous Al₂O₃ (started beside O216)"}, {"member": "2.0 Å into the amorphous Al₂O₃ from interface 1, SnO(001) under amorphous Al₂O₃ (started beside O174)", "note": "In HSE06 these atoms have left their sites in the clean stack, by up to 1.8 Å: in charge 0, O89. The energies and levels of such a charge include that rearrangement. In HSE06's charge 0 the H is no atom or hydride, but still a proton on an anion, and each electron beyond charge +1 lies on the stack's own atoms beside it.", "HSE06": -1.35, "HISS": -1.42, "r²SCAN": -1.07}, {"member": "5.0 Å into the amorphous Al₂O₃ from interface 2, SnO(001) over amorphous Al₂O₃ (started beside O198)", "note": "Its own record counts from the other face of SnO, whose edge differs by +0.37 eV in HSE06.", "HSE06": 0.16, "HISS": 0.13, "r²SCAN": 0.46}]}]}